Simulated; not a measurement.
{"formula": "Y6As3PSe2", "space_group": "C2/m", "property": "surface energy and work function", "of": {"face": "(0 0 1)", "terminations": ["As, with Y at 0.72 Å and Se at 1.31 Å beneath it as cut", "Y, with Se at 0.59 Å beneath it as cut"]}, "method": {"name": "r²SCAN on a slab", "program": "dft", "known_error": "In our r²SCAN tests, work functions were 0.2 eV too low on average and up to 0.7 (37 faces of 16 crystals), and five elements' mean surface energies within 21% of measurement; compounds' are untested."}, "notes": ["The surface stress is rough: in our test on one face of a metal, it went from 0.8 to 1.9 N/m with the mesh and the thickness.", "The slab's two sides differ, so its energy and stress are their means, and any pair of numbers is in the order of the terminations.", "The slab is bare and stoichiometric. A learned potential (PET-OMat) chose its cut and starting positions, from which r²SCAN relaxed it, with its middle held. A reconstruction may have been missed, and no other thickness was tried."], "structure": {"cell": {"a": 17.81, "b": 4.082, "c": 8.183, "beta": 103.17}, "sites": [["Y", "4i", 0.1627, 0, 0.0904], ["Y", "4i", 0.1633, 0, 0.5743], ["Y", "4i", 0.4976, 0, 0.7421], ["As", "2a", 0, 0, 0], ["As", "4i", 0.3313, 0, 0.6663], ["P", "2c", 0, 0, 0.5], ["Se", "4i", 0.3325, 0, 0.1644]], "relaxed_in": "r²SCAN", "starting_structure": "a calculated one from the Alexandria database", "slab": {"atoms": 24, "thickness_A": 15.9, "surface_cell": {"a": 4.08, "b": 9.14, "gamma": 77.1}}}, "values": {"mean_surface_energy_J_per_m2": 1.5, "work_function_eV": [4.6, 3.37], "mean_tensile_surface_stress_averaged_over_directions_N_per_m": 0.3, "outer_atoms_move_out_from_slab_middle_A": [{"As": -0.03}, {"Y": -0.18}]}, "ground_state": {"method": "r²SCAN", "program": "dft", "energy_above_hull_meV_per_atom": 9, "magnetic_order": "none"}, "notes_on_the_results": {"notes": ["The cut breaks 11.0 Y–Se (2.93 Å) and 8.3 Y–As (2.82 to 2.93 Å) bonds per nm², for the two new faces together.", "Another cut of this face gives 1.39 J/m²."]}, "run_times": {"this_property": ["The learned potential PET-OMat, first guess at the structure, which DFT may not use (12 atoms): 13 s on 4 vCPUs (AMD EPYC).", "The learned potential PET-OMat, screening and relaxations of candidate slabs, 3 runs (at most 112 atoms): from 26 s (1 face) to 2.6 min (17 faces) on 16 vCPUs (Intel Xeon), summing to 3.8 min.", "r²SCAN relaxation in a fixed cell, 4 runs (cell with vacuum): from 37 s (24 atoms, 45 k-points, 5 steps) to 90 s (48 atoms, 20 k-points, 5 steps) on 16 vCPUs (Intel Xeon), summing to 4.5 min.", "r²SCAN single point, 8 runs: from 45 s (24 atoms, 98 k-points, cell with vacuum) to 2.1 min (24 atoms, 378 k-points) on 16 vCPUs (Intel Xeon), summing to 12 min.", "Together these used 5.3 vCPU-hours.", "These runs were for 4 cuts of its faces together."]}}